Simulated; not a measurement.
{"formula": "NaAgZnF4", "space_group": "Imma", "property": "electric field gradients and quadrupole couplings", "method": {"name": "r²SCAN", "program": "dft", "known_error": "In our tests on 74 crystals, 83 quadrupole couplings of various elements lay typically 10% from the measured ones, and within 25% four times in five, though small ones can be far off."}, "notes": ["The gradients are for atoms at rest. Vzz is the tensor's principal value of largest size. A coupling is the size of eQVzz/h, for the isotope's tabulated quadrupole moment Q (Stone, IAEA, INDC(NDS)-0833, 2021). A site's number counts its element's sites in the structure's order.", "The remaining notes are on the crystal's structure and ground state.", "r²SCAN puts Cu's and Ag's filled d levels too high, so such a compound's gap is typically 1 to 2 eV too narrow, and can close."], "caution": "Some of these results are doubtful; see the notes after them.", "structure": {"cell": {"a": 6.292, "b": 6.698, "c": 9.392}, "sites": [["Na", "4a", 0, 0, 0], ["Ag", "4e", 0, 0.25, 0.6296], ["Zn", "4c", 0.25, 0.25, 0.25], ["F", "8h", 0, 0.0468, 0.244], ["F", "8i", 0.2338, 0.25, 0.0404]], "relaxed_in": "r²SCAN", "starting_structure": "a calculated one from the Alexandria database"}, "values": {"sites": {"Na": {"Vzz_1e21_V_per_m2": -1.19, "asymmetry": 0.86, "Vzz_axis": "at 45° to its shortest bond (to F)", "isotope": "23Na", "quadrupole_coupling_size_MHz": 3.0, "highest_NQR_line_MHz": 1.67}, "Ag": {"Vzz_1e21_V_per_m2": 3.44, "asymmetry": 0.19}, "Zn": {"Vzz_1e21_V_per_m2": -4.45, "asymmetry": 0.66, "isotope": "67Zn", "quadrupole_coupling_size_MHz": 13.1, "highest_NQR_line_MHz": 3.68}, "F1": {"Vzz_1e21_V_per_m2": -5.59, "asymmetry": 0.2}, "F2": {"Vzz_1e21_V_per_m2": 7.11, "asymmetry": 0.2}}}, "ground_state": {"method": "r²SCAN", "program": "dft", "energy_above_hull_meV_per_atom": 48, "magnetic_order": "none"}, "notes_on_the_results": {"notes": ["Where the asymmetry is near 1, Vzz's sign and axis say little."]}, "run_times": {"this_property": ["r²SCAN single point with electric field gradients (14 atoms, 192 k-points): 11 s on 4 vCPUs (AMD EPYC)."]}}